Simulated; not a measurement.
{"formula": "DyTc2", "space_group": "P6_3/mmc", "property": "Bader charges", "method": {"name": "r²SCAN, with Bader's analysis of the density", "program": "our DFT code", "known_error": "In our tests on ten compounds of lanthanides with 4f in the core, our DFT code's charge on the lanthanide was 0.03 to 0.08 e higher than VASP's, and no other element's differed by more."}, "notes": ["A Bader charge is not an oxidation state: in a salt it's usually smaller, and in an alloy it also counts how the atoms share the space.", "Our own script averages the atoms' charges, and gives any maximum of the density on a bond between two like atoms of a non-metal or metalloid to those atoms.", "Electrons between the atoms, as in an electride, count as an atom's unless the density has a maximum there.", "The remaining notes are on the crystal's structure and ground state.", "Dy is calculated as trivalent, with its 4f electrons held in the core, so their moment and levels are left out. Its PAW file is pslibrary's, regenerated with an added f projector that was set by agreement with VASP."], "structure": {"cell": {"a": 5.349, "c": 8.81}, "sites": [["Dy", "4f", "1/3", "2/3", 0.0625], ["Tc", "2a", 0, 0, 0], ["Tc", "6h", 0.8288, 0.6576, 0.25]], "relaxed_in": "r²SCAN", "starting_structure": "a calculated one from the Materials Project"}, "values": {"mean_charges_e": {"Dy": 1.41, "Tc": -0.71}, "mean_basin_volumes_Å3": {"Dy": 15.6, "Tc": 19.5}}, "ground_state": {"method": "r²SCAN", "program": "our DFT code", "energy_above_hull_meV_per_atom": 0, "magnetic_order_without_4f_moments": "none"}, "run_times": {"this_property": ["Our DFT code, r²SCAN single point with Bader charges (12 atoms, 486 k-points): 37 s on 4 vCPUs (AMD EPYC)."]}}